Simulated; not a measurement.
{"formula": "In7Ga5", "space_group": "Pmm2", "property": "Bader charges", "method": {"name": "r²SCAN, with Bader's analysis of the density", "program": "our DFT code", "known_error": "In our tests on over 100 crystals, our DFT code's and VASP's mean charges of an element differed by 0.01 e in the median, and by about 0.3 e at most, in perchlorates, where our DFT code's match a calculation with all the electrons."}, "notes": ["Sites are numbered by element in the order of the structure's list, and are given only where an element's atoms differ by 0.05 e or more.", "A Bader charge is not an oxidation state: in a salt it's usually smaller, and in an alloy it also counts how the atoms share the space.", "Our own script averages the atoms' charges, and gives any maximum of the density on a bond between two like atoms of a non-metal or metalloid to those atoms.", "Electrons between the atoms, as in an electride, count as an atom's unless the density has a maximum there."], "values": {"mean_charges_e": {"In": 0.07, "Ga": -0.1}, "charges_of_unlike_sites_e": {"In1": 0.11, "In2": 0.09, "In3": 0.1, "In4": 0.05, "In5": 0.05, "Ga1": -0.06, "Ga2": -0.1, "Ga3": -0.12}, "mean_basin_volumes_Å3": {"In": 24.5, "Ga": 20.7}}, "structure": {"cell": {"a": 3.284, "b": 9.692, "c": 8.629}, "sites": [["In", "1a", 0, 0, 0], ["In", "1a", 0, 0, 0.4147], ["In", "1d", 0.5, 0.5, 0.1839], ["In", "2g", 0, 0.3391, 0.4689], ["In", "2h", 0.5, 0.1637, 0.7174], ["Ga", "1d", 0.5, 0.5, 0.7472], ["Ga", "2g", 0, 0.3317, 0.9507], ["Ga", "2h", 0.5, 0.1966, 0.198]], "relaxed_in": "r²SCAN", "starting_structure": "a calculated one from the Alexandria database"}, "ground_state": {"method": "r²SCAN", "program": "our DFT code", "energy_above_hull_meV_per_atom": 96, "magnetic_order": "none"}, "run_times": {"this_property": ["Our DFT code, r²SCAN single point with Bader charges (12 atoms, 320 k-points): 13 s on 16 vCPUs (AMD EPYC)."]}}